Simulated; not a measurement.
{"formula": "Ba5Cu2S6", "space_group": "Pbam", "property": "spin–orbit splittings at the band edges", "method": {"name": "r²SCAN with spin–orbit coupling", "program": "dft", "known_error": "In our tests on 11 semiconductors with no atom heavier than tellurium, r²SCAN's split-off energies were typically 5% under the measured ones (in Carrier and Wei, arXiv:cond-mat/0403409), while its gaps are usually too narrow, and its spin splittings have had only one test against measurement (Sakano et al., arXiv:1205.3005)."}, "notes": ["The bands, and so the gap, were made self-consistent with spin–orbit coupling, with no atom moved.", "The crystal has an inversion, which with time reversal keeps every level twofold, so no band's spins are split.", "The remaining notes are on the crystal's structure and ground state.", "r²SCAN+rVV10 puts Cu's and Ag's filled d levels too high, so such a compound's gap is typically 0.6 to 1.1 eV too narrow, and can close."], "structure": {"cell": {"a": 12.394, "b": 14.407, "c": 4.12}, "sites": [["Ba", "2a", 0, 0, 0], ["Ba", "4g", 0.1384, 0.4494, 0], ["Ba", "4g", 0.151, 0.7459, 0], ["Cu", "4h", 0.0671, 0.2595, 0.5], ["S", "4g", 0.1059, 0.2053, 0], ["S", "4h", 0.0512, 0.6124, 0.5], ["S", "4h", 0.1719, 0.9149, 0.5]], "relaxed_in": "r²SCAN+rVV10", "starting_structure": "a calculated one from the Alexandria database"}, "values": {"r²SCAN_gap_without_the_coupling_eV": 1.14, "r²SCAN_gap_with_the_coupling_eV": 1.14, "valence_top_at": "Γ", "conduction_bottom_at": "Γ", "valence_spin_splitting_meV": 0, "valence_spin_splitting_coefficient_α_eV_Å": 0, "conduction_spin_splitting_meV": 0, "conduction_spin_splitting_coefficient_α_eV_Å": 0}, "ground_state": {"method": "r²SCAN+rVV10", "program": "dft", "energy_above_hull_meV_per_atom": 106, "magnetic_order": "none"}, "notes_on_the_results": {"notes": ["Without the coupling, neither edge is a threefold level that lies clear of the other bands, so no split-off energy is given."]}, "run_times": {"this_property": ["r²SCAN single point (26 atoms, 12 k-points): 18 s on 4 vCPUs (AMD EPYC).", "r²SCAN single point (26 atoms, 81 k-points): 13 s on 16 vCPUs (AMD EPYC).", "r²SCAN single point with band energies (26 atoms, 12 k-points, bands at 45 k-points): 36 s on 16 vCPUs (Intel Xeon).", "r²SCAN single point with band energies (26 atoms, 12 k-points, bands at 4 k-points): 43 s on 4 vCPUs (Intel Xeon).", "r²SCAN+SOC single point with band energies (26 atoms, 12 k-points, with a search for the band edges over many further k-points): 42 s on 16 vCPUs (AMD EPYC).", "Together these used 28 vCPU-minutes."]}}